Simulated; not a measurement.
{"formula": "Y2AcS4", "space_group": "Cmcm", "property": "orbital make-up of the electronic states", "method": {"name": "r²SCAN, with Löwdin's projections of the states", "program": "our DFT code", "known_error": "In our tests on 61 crystals, our DFT code and VASP agreed within 0.05 eV on a centre and 1 point on a share nine times in ten, but another choice of orbitals often changes a share by 10 to 60% of itself, and typically moves a centre by 0.1 eV, or by 0.3 for an early metal's d and 0.7 for a metal's p."}, "notes": ["Our DFT code projects the states on free atoms' orbitals, made orthogonal by Löwdin's method, and our own script averages over energy, so counts and shares are approximate.", "A shell's centre is the mean energy of the middle 80% of its filled states, over all its element's atoms, and its marks are the means around their 10% and 90% points. Its count includes its share of the bonds, so a formally empty shell has one too.", "Energies are from the Fermi level, and states are counted down to −12 eV, or −17 for Y 4d, Ac 6d and S 3p. A shell may have gaps between its marks, so its centre is a mean and needn't be a level. Weight in a distant band can pull a mark far out, and the centre too.", "Densities of states are of both spins, and are converged to about 5%, except beside narrow peaks and in dips. Those at the Fermi level are averaged over about 0.1 eV, so beside a steep edge they take in its tail.", "The rest of the states lies in shells that aren't named, such as most elements' outer s, or in no orbital, as between the atoms. Most metals' empty p shells aren't projected on, so their neighbours' counts and shares take in part of that weight.", "The d shells of Y and Ac are wide enough to take in part of the neighbours' states, so their weight in the filled states and at the Fermi level can be too high.", "The f shell of Ac is empty in the free atom, so its count is mixed in from other states, and its weight in the filled states and at the Fermi level depends much on the projection.", "The values leave out spin–orbit coupling."], "values": {"filled_shells": {"Y 4d": {"electrons_per_atom": 1.9, "centre_eV": null, "lower_mark_eV": null, "upper_mark_eV": -0.7}, "Ac 6d": {"electrons_per_atom": 1.8, "centre_eV": null, "lower_mark_eV": null, "upper_mark_eV": -2.3}, "Ac 5f": {"electrons_per_atom": 0.4, "centre_eV": -4.5, "lower_mark_eV": -6.0, "upper_mark_eV": -2.3}, "S 3p": {"electrons_per_atom": 4.7, "centre_eV": -4.86, "lower_mark_eV": -6.1, "upper_mark_eV": -3.8}}, "states_at_the_fermi_level_per_eV_per_atom": 0.26, "mean_states_per_eV_per_atom_in_ranges_from_the_fermi_level": {"−1.5 to 0 eV": 0.094, "−0.3 to 0 eV": 0.16, "0 to 0.3 eV": 0.45, "0 to 1.5 eV": 0.66}, "shares_at_the_fermi_level_percent": {"Y 4d": 61, "Ac 6d": 18, "S 3p": 9, "Ac 5f": 5, "the rest": 8}, "states_at_the_fermi_level_per_eV_per_atom_of_its_element": {"Y 4d": 0.55, "Ac 6d": 0.33, "Ac 5f": 0.09, "S 3p": 0.039}}, "structure": {"cell": {"a": 3.996, "b": 13.015, "c": 13.358}, "sites": [["Y", "8f", 0, 0.3705, 0.0639], ["Ac", "4c", 0, 0.1194, 0.25], ["S", "4a", 0, 0, 0], ["S", "4c", 0, 0.4507, 0.25], ["S", "8f", 0, 0.2697, 0.6164]], "relaxed_in": "r²SCAN", "starting_structure": "a calculated one from the Alexandria database"}, "ground_state": {"method": "r²SCAN", "program": "our DFT code", "energy_above_hull_meV_per_atom": 2, "magnetic_order": "none"}, "notes_on_the_results": {"notes": ["Part of Y 4d lies far down, among the s bands, which pull its lower mark down to −12.5 eV, and can pull its centre too, which comes out at −5.17 eV, so neither is given as a value.", "Part of Ac 6d lies far down, among the s bands, which pull its lower mark down to −14.3 eV, and can pull its centre too, which comes out at −6.04 eV, so neither is given as a value.", "Within 1.5 eV of the Fermi level the density of states, per eV and atom and averaged over about 0.1 eV, is highest (0.96) at the upper end of that range. Within 1.5 eV of the Fermi level it is lowest (0.023) at the lower end of that range."]}, "run_times": {"this_property": ["Our DFT code, r²SCAN single point with density of states (14 atoms, 243 k-points, 1,445-point k-mesh for the density of states): 82 s on 16 vCPUs (Intel Xeon)."]}}